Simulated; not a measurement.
{"formula": "SnN2S2", "space_group": "C2/m", "property": "electric field gradients and quadrupole couplings", "method": {"name": "r²SCAN+rVV10", "program": "dft", "known_error": "In our tests on 74 crystals, 83 quadrupole couplings of various elements lay typically 10% from the measured ones, and within 25% four times in five, though small ones can be far off."}, "notes": ["The gradients are for atoms at rest. Vzz is the tensor's principal value of largest size. A coupling is the size of eQVzz/h, for the isotope's tabulated quadrupole moment Q (Stone, IAEA, INDC(NDS)-0833, 2021).", "Spin–orbit coupling is left out, which can move the gradients at and beside Sn. In our tests it moved some heavy elements' by next to nothing, and Bi's in Bi₂Se₃ by over half.", "The remaining notes are on the crystal's structure and ground state.", "The gap in r²SCAN+rVV10 is typically 20 to 30% too narrow, by our tests."], "values": {"sites": {"Sn": {"Vzz_1e21_V_per_m2": 0.85, "asymmetry": 0.05}, "N": {"Vzz_1e21_V_per_m2": -11.5, "asymmetry": 0.01, "Vzz_axis": "towards a neighbouring N", "isotope": "14N", "quadrupole_coupling_size_MHz": 5.66, "highest_NQR_line_MHz": 4.25}, "S": {"Vzz_1e21_V_per_m2": -5.1, "asymmetry": 0.02, "isotope": "33S", "quadrupole_coupling_size_MHz": 8.55, "highest_NQR_line_MHz": 4.28}}}, "structure": {"cell": {"a": 6.34, "b": 3.655, "c": 9.993, "beta": 107.83}, "sites": [["Sn", "2a", 0, 0, 0], ["N", "4i", 0.0787, 0, 0.5425], ["S", "4i", 0.4075, 0, 0.1539]], "relaxed_in": "r²SCAN+rVV10", "starting_structure": "a calculated one from the Alexandria database"}, "ground_state": {"method": "r²SCAN+rVV10", "program": "dft", "energy_above_hull_meV_per_atom": 11, "magnetic_order": "none"}, "notes_on_the_results": {"notes": ["By Löwdin's projections, N's p orbital along the axis of Vzz holds 1.35 electrons, and the two across it 0.99 each on average. These counts move charge from anions to cations, so they compare only between sites with like neighbours, and to about 0.03 electron. In our tests such counts followed large changes of a gradient, but not always those of about 10%.", "The remaining notes are on the crystal's structure and ground state.", "The crystal's relaxation began in space group P-1 with 5 atoms in the primitive cell, and ended within 0.03 Å of the higher symmetry of space group C2/m."]}, "run_times": {"this_property": ["r²SCAN+rVV10 single point with electric field gradients (5 atoms, 360 k-points): 11 s on 4 vCPUs (AMD EPYC).", "r²SCAN+rVV10 single point (5 atoms, 360 k-points): 14 s on 4 vCPUs (AMD EPYC).", "Together these used 1.7 vCPU-minutes."]}}